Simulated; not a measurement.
{"formula": "MgHf3Pd12", "space_group": "P4/mmm", "property": "orbital make-up of the electronic states", "method": {"name": "r²SCAN, with Löwdin's projections of the states", "program": "our DFT code", "known_error": "In our tests on 61 crystals, our DFT code and VASP agreed within 0.05 eV on a centre and 1 point on a share nine times in ten, but another choice of orbitals often changes a share by 10 to 60% of itself, and typically moves a centre by 0.1 eV, or by 0.3 for an early metal's d and 0.7 for a metal's p."}, "notes": ["Our DFT code projects the states on free atoms' orbitals, made orthogonal by Löwdin's method, and our own script averages over energy, so counts and shares are approximate.", "A shell's centre is the mean energy of the middle 80% of its filled states, over all its element's atoms, and its marks are the means around their 10% and 90% points. Its count includes its share of the bonds, so a formally empty shell has one too.", "Energies are from the Fermi level, and states are counted down to −12 eV, or −17 for Hf 5d. A shell may have gaps between its marks, so its centre is a mean and needn't be a level. Weight in a distant band can pull a mark far out, and the centre too.", "Densities of states are of both spins, and are converged to about 5%, except beside narrow peaks and in dips. Those at the Fermi level are averaged over about 0.1 eV, so beside a steep edge they take in its tail.", "The rest of the states lies in shells that aren't named, such as most elements' outer s, or in no orbital, as between the atoms. Most metals' empty p shells aren't projected on, so their neighbours' counts and shares take in part of that weight.", "These states are calculated without spin–orbit coupling, which would split Hf 5d."], "values": {"filled_shells": {"Hf 5d": {"electrons_per_atom": 2.7, "centre_eV": -3.22, "lower_mark_eV": -5.2, "upper_mark_eV": -0.7}, "Pd 4d": {"electrons_per_atom": 9.3, "centre_eV": -2.98, "lower_mark_eV": -4.8, "upper_mark_eV": -1.1}}, "states_at_the_fermi_level_per_eV_per_atom": 0.29, "mean_states_per_eV_per_atom_in_ranges_from_the_fermi_level": {"−1.5 to 0 eV": 0.91, "−0.3 to 0 eV": 0.52, "0 to 0.3 eV": 0.18, "0 to 1.5 eV": 0.14}, "shares_at_the_fermi_level_percent": {"Pd 4d": 46, "Hf 5d": 20, "the rest": 34}, "states_at_the_fermi_level_per_eV_per_atom_of_its_element": {"Hf 5d": 0.31, "Pd 4d": 0.18}}, "structure": {"cell": {"a": 3.973, "c": 15.878}, "sites": [["Mg", "1a", 0, 0, 0], ["Hf", "1b", 0, 0, 0.5], ["Hf", "2g", 0, 0, 0.2444], ["Pd", "1c", 0.5, 0.5, 0], ["Pd", "1d", 0.5, 0.5, 0.5], ["Pd", "2h", 0.5, 0.5, 0.2512], ["Pd", "4i", 0, 0.5, 0.1261], ["Pd", "4i", 0, 0.5, 0.3754]], "relaxed_in": "r²SCAN", "starting_structure": "a calculated one from the Alexandria database"}, "ground_state": {"method": "r²SCAN", "program": "our DFT code", "energy_above_hull_meV_per_atom": 0, "magnetic_order": "none"}, "notes_on_the_results": {"notes": ["Within 1.5 eV of the Fermi level the density of states, per eV and atom and averaged over about 0.1 eV, is highest (1.34) at the lower end of that range. Within 1.5 eV of the Fermi level it is lowest (0.056) at +0.80 eV."]}, "run_times": {"this_property": ["Our DFT code, r²SCAN single point with density of states (16 atoms, 243 k-points, 1,445-point k-mesh for the density of states): 42 s on 16 vCPUs (Intel Xeon)."]}}